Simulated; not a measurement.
{"formula": "InSn", "space_group": "Cmmm", "property": "optical response and colour of a metal", "method": {"name": "r²SCAN", "program": "dft", "known_error": "In our tests on 21 metals, its reflectance near 633 nm missed the measured one by 4 percentage points in the median, but by 19 to 28 in copper, TiN and AuAl₂, and in an earlier test by 38 in VN."}, "notes": ["The spectrum is that of independent particles, without local fields or spin–orbit coupling. The free electrons' damping isn't calculated, but taken as 0.1 eV. The transitions between bands are smeared by 0.1 eV, and their lifetimes, which would smooth peaks and dips, are left out.", "A reflectance is a flat surface's at normal incidence, and the colour is that of its mirror reflection in daylight. They and ε are means over polarisations. The film is free-standing and has that mean ε, and the sunlight is AM1.5G. The sphere is far smaller than the wavelength, and a value for a range is a mean over photon energy.", "The lowest plasmon is taken as the first energy at which ε₁ rises through zero with an ε₂ under 2, or under 5 if that zero is sharp. The strongest peak of energy loss can lie far higher. Over 8 eV ε₁ often grazes zero, so the plasmon can be many eV wide, and another zero could have counted. Its energy hasn't been tested against measurement.", "The remaining notes are on the crystal's structure and ground state.", "r²SCAN puts grey tin, the reference for Sn, about 0.1 eV per atom too far below white tin, the metal (against the real difference in Mehl et al., arXiv:2010.07168). So a metal's formation energy can be about 0.1 eV too high for each Sn atom, as our fit to measured intermetallics also finds, with a wide scatter. That changes its energy above the hull only where elemental Sn is a competing phase."], "values": {"unscreened_plasma_energy_of_free_electrons_eV": 10.13, "least_unscreened_plasma_energy_over_polarisations_eV": 9.78, "polarisation_of_plasmon_and_onset": "none, as they are those of the mean ε", "lowest_plasmon_eV": 12.11, "interband_onset_eV": null, "reflectance_percent": {"450 nm": 86, "550 nm": 86, "633 nm": 82, "650 nm": 82}, "permittivity_at_633_nm": {"ε1": -37, "ε2": 31}, "interband_ε2": {"0.5 eV": 59, "0.75 eV": 35, "1 eV": 30, "1.25 eV": 34, "1.5 eV": 35, "2 eV": 29, "3 eV": 7.2, "5 eV": 1.3}, "plasmonic_quality_−ε1/ε2_at_633_nm": 1.2, "colour_CIELAB": {"L*": 94, "a*": -1, "b*": -1, "C*": 2}, "sunlight_absorbed_by_an_opaque_piece_percent": 14, "daylight_through_a_10_nm_film_percent": 10, "width_of_hyperbolic_range_eV": 0.0, "absorption_of_a_small_sphere_in_water_um2_per_um3": {"400 to 700 nm": 4.6, "700 to 1350 nm": 1.6}, "mean_interband_ε2_from_800_to_2500_nm": 37}, "structure": {"cell": {"a": 4.499, "b": 5.344, "c": 4.481}, "sites": [["In", "2a", 0, 0, 0], ["Sn", "2c", 0.5, 0, 0.5]], "relaxed_in": "r²SCAN", "starting_structure": "a calculated one from the Alexandria database"}, "ground_state": {"method": "r²SCAN", "program": "dft", "energy_above_hull_meV_per_atom": 118, "magnetic_order": "none"}, "notes_on_the_results": {"notes": ["The free electrons' plasma energy is 10.13 eV (10.5 along a, 9.8 along b and 10.1 along c). With the transitions between bands, the lowest plasmon lies at 12.11 eV, where the mean ε₁ rises through zero and ε₂, with the free electrons' part, is 0.15.", "The mean ε₂ of the transitions between bands is already over 1 at 0.3 eV, the lowest energy that is looked at, so no onset is given. A clear window, in which it stays under 1 just above the plasmon, is looked for only where the plasmon lies under 5 eV.", "The absorption of a small sphere of it in water has no strong, clear peak between 0.5 and 5 eV, but rises to 56 μm² per μm³ by 5 eV. The sphere's plasmon needs ε₁ near −3.5 and a small ε₂.", "The remaining notes are on the crystal's structure and ground state.", "The crystal's relaxation began in space group P2/m with 2 atoms in the primitive cell, and ended within 0.03 Å of the higher symmetry of space group Cmmm."]}, "run_times": {"this_property": ["r²SCAN single point with independent-particle optics (2 atoms, 1,200 k-points, 600-point k-mesh for the optics, 32 bands, k·p interpolation between the k-points): 31 s on 4 vCPUs (Intel Xeon)."]}}